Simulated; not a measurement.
{"formula": "Rb3NaAu2P2", "space_group": "Pm", "property": "relaxed structure and formation energy", "method": {"name": "r²SCAN+rVV10", "program": "dft"}, "notes": ["The values with spin–orbit coupling rest on a further run, with no atom moved. All the others leave it out.", "The hull is built from a list of measured and predicted phases of these elements, in the same method. Most of those were relaxed by a learned potential and then loosely by DFT, which in a few left the potential's cell as it was.", "In our tests the cohesive energies of 22 transition metals missed by 0.4 eV per atom on average, and a compound carries its elements' errors in proportion.", "A label such as Rb1 counts that element's sites, in the structure's order.", "The formation energy is relative to bcc Rb, bcc Na, fcc Au and black P (measured enthalpies usually start from red P or else from white P, which lies higher).", "Our list of phases has no other structure of this formula, so none was compared."], "caution": "Some of these results are doubtful; see the notes after them.", "structure": {"cell": {"a": 6.268, "b": 6.107, "c": 6.187, "beta": 105.16}, "sites": [["Rb", "1a", 0, 0, 0], ["Rb", "1a", 0.3332, 0, 0.6475], ["Rb", "1b", 0.6435, 0.5, 0.9275], ["Na", "1b", 0.3402, 0.5, 0.3148], ["Au", "2c", 0.8066, 0.2481, 0.4559], ["P", "1a", 0.5537, 0, 0.2168], ["P", "1b", 0.0766, 0.5, 0.663]], "relaxed_in": "r²SCAN+rVV10", "before_relaxation": {"source": "a calculated one from the Open Quantum Materials Database", "space_group": "Pm", "cell": {"a": 6.266, "b": 6.425, "c": 6.274, "beta": 106.16}, "sites": [["Rb", "1a", 0, 0, 0], ["Rb", "1a", 0.3357, 0, 0.6448], ["Rb", "1b", 0.6349, 0.5, 0.9355], ["Na", "1b", 0.3075, 0.5, 0.3203], ["Au", "2c", 0.8035, 0.2511, 0.4581], ["P", "1a", 0.5626, 0, 0.2226], ["P", "1b", 0.0675, 0.5, 0.6705]]}}, "values": {"formation_energy_eV_per_atom": -0.516, "energy_above_hull_meV_per_atom": 36, "cohesive_energy_eV_per_atom": 2.81, "band_gap_eV": 1.01, "gap_is_direct": false, "least_direct_gap_eV": 1.08, "density_g_per_cm3": 5.34, "volume_Å3_per_atom": 28.57, "magnetic_order": "none", "formation_energy_with_spin_orbit_eV_per_atom": -0.515, "band_gap_with_spin_orbit_eV": 0.94, "least_direct_gap_with_spin_orbit_eV": 1.01, "dimensions_of_bonding": 3, "is_polar": true, "nearest_neighbours_Å": {"Au–P": 2.4, "Na–P": 3.04, "Rb–P": 3.31, "Rb–Na": 3.43}, "neighbours": {"Rb1": "4 P (1 at 3.38, 1 at 3.40 and 2 at 3.80 Å), 3 Rb (1 at 3.39 and 2 at 3.74 Å) and 4 Au (2 at 3.60 and 2 at 3.68 Å)", "Rb2": "4 P (1 at 3.31, 1 at 3.43 and 2 at 3.46 Å), 3 Rb (1 at 3.39 and 2 at 3.79 Å), 4 Au (2 at 3.54 and 2 at 3.79 Å) and 2 Na at 3.69 Å", "Rb3": "3 Na (1 at 3.43, 1 at 3.77 and 1 at 4.40 Å), 4 P (1 at 3.50, 1 at 3.52 and 2 at 3.66 Å), 4 Au (2 at 3.51 and 2 at 3.67 Å) and 4 Rb (2 at 3.74 and 2 at 3.79 Å)", "Na": "3 P (1 at 3.04 and 2 at 3.45 Å), 4 Au (2 at 3.22 and 2 at 3.98 Å) and 7 Rb at 3.43 to 4.40 Å [1 more P at 3.94 Å]", "Au": "2 P at 2.40 Å (174° apart), 2 Au at 3.03 and 3.08 Å, 1 Na at 3.22 Å and 5 Rb at 3.51 to 3.68 Å", "P1": "2 Au at 2.40 Å (78° apart), 6 Rb at 3.31 to 3.66 Å and 2 Na at 3.45 Å", "P2": "2 Au at 2.40 Å (80° apart), 1 Na at 3.04 Å and 6 Rb at 3.46 to 3.80 Å"}, "lowest_mixture_of_other_formulas": [{"formula": "Rb2AuP", "space_group": "Cmcm", "share_of_atoms": 0.75, "formation_energy_eV_per_atom": -0.556, "structure_is_by_analogy": true}, {"formula": "Na2AuP", "space_group": "Cmcm", "share_of_atoms": 0.25, "formation_energy_eV_per_atom": -0.54, "structure_is_by_analogy": true}], "energy_above_that_mixture_meV_per_atom": 36}, "notes_on_the_results": {"notes": ["DFT reaches this structure both by itself and after a learned potential has taken the relaxation's first steps. No distortion of lower symmetry was looked for, except any that an order of spins or orbitals brings, so the crystal may be unstable against one.", "Through its 3 P, Na shares corners with 2 Na (Na–P–Na 124°). That count leaves out Rb and Au.", "No moments survive from a start with parallel spins.", "The band gap is indirect, from the zone-boundary point k = (0.5, 0, −0.5) to Γ. The least direct gap lies at Γ. Here k is in the reciprocal axes of the conventional cell.", "At its size, the gap in r²SCAN+rVV10 is typically 20 to 40% too narrow, by our tests, and can be under half the real one."], "on_the_method": {"known_error": "On compounds with a large volume per atom in our tests, it missed measured formation enthalpies by 0.06 eV per atom and volumes by 1.7% on average. Its competing phases and elements may have used any of our builds. Put on one zero, their energies agreed within 0.13 meV per atom in nine of ten, but about one magnetic run in fifty ended in another state."}}, "run_times": {"relaxation_and_ground_state": ["r²SCAN+rVV10 single point, 4 runs (8 atoms): from 5 s (30 k-points) to 37 s (168 k-points) on 4 vCPUs, summing to 94 s.", "r²SCAN+rVV10 relaxation, 2 runs (8 atoms, 6 steps): 13 s (36 k-points) and 28 s (30 k-points) on 4 vCPUs.", "r²SCAN+rVV10 single point with band energies (8 atoms, 36 k-points, bands at 112 k-points): 9 s on 16 vCPUs (Intel Xeon).", "r²SCAN+rVV10 single point with band energies (8 atoms, 36 k-points, bands at 25 k-points): 7 s on 4 vCPUs (AMD EPYC).", "r²SCAN+rVV10+SOC single point with band energies (8 atoms, 30 k-points, bands at 13 k-points): 10 s on 16 vCPUs (Intel Xeon).", "Together these used 15 vCPU-minutes."]}}